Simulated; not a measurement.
{"formula": "Sc2IrPd3Sn4", "space_group": "P-4m2", "property": "Mössbauer parameters", "of": {"nucleus": "119Sn"}, "method": {"name": "r²SCAN", "program": "dft", "known_error": "In our tests its isomer shifts missed 27 measured ones by 0.12 mm/s on average, and its splittings were typically a quarter off, and too large for tin(II)."}, "notes": ["The parameters are for atoms at rest. Velocities are for the γ ray of 23.87 keV. The splitting has the sign of eQVzz, for the excited level's tabulated quadrupole moment Q of −132 mb (Stone, IAEA, INDC(NDS)-0833, 2021). A site's number counts its element's sites in the structure's order.", "The isomer shift is against CaSnO₃ or SnO₂, from the density at the nucleus by a straight line that is fitted to the measured shifts of 27 sites. How well it ranks similar crystals hasn't been tested.", "Spin–orbit coupling is left out, which can move the gradients at and beside Ir and Sn. In our tests it moved some heavy elements' by next to nothing, and Bi's in Bi₂Se₃ by over half.", "Where the asymmetry is near 1, the signs and Vzz's axis say little."], "caution": "The crystal's structure or ground state is in some doubt; see the notes after the results.", "values": {"sites": {"Sn1": {"isomer_shift_mm_per_s": 1.76, "quadrupole_splitting_mm_per_s": 0.56, "Vzz_1e21_V_per_m2": -6.75, "asymmetry": 0, "Vzz_axis": "along c"}, "Sn2": {"isomer_shift_mm_per_s": 1.75, "quadrupole_splitting_mm_per_s": 0.53, "Vzz_1e21_V_per_m2": -6.34, "asymmetry": 0, "Vzz_axis": "along c"}, "Sn3": {"isomer_shift_mm_per_s": 1.55, "quadrupole_splitting_mm_per_s": -0.63, "Vzz_1e21_V_per_m2": 6.89, "asymmetry": 0.84, "Vzz_axis": "at right angles to c"}}, "mean_isomer_shift_mm_per_s": 1.65}, "structure": {"cell": {"a": 4.232, "c": 11.572}, "sites": [["Sc", "2g", 0, 0.5, 0.2029], ["Pd", "1a", 0, 0, 0], ["Pd", "2g", 0, 0.5, 0.6425], ["Ir", "1b", 0.5, 0.5, 0], ["Sn", "1c", 0.5, 0.5, 0.5], ["Sn", "1d", 0, 0, 0.5], ["Sn", "2g", 0, 0.5, 0.8616]], "relaxed_in": "r²SCAN", "starting_structure": "a guess, made by putting other elements into a known structure and scaling its cell"}, "ground_state": {"method": "r²SCAN", "program": "dft", "energy_above_hull_meV_per_atom": 240, "magnetic_order": "none"}, "notes_on_the_results": {"notes": ["By Löwdin's projections, Sn1's valence shell holds 1.37 s and 2.79 p electrons, of which the p orbital along the axis of Vzz holds 1.09 electrons, and the two across it 0.85 each on average; Sn2's valence shell holds 1.36 s and 2.79 p electrons, of which the p orbital along the axis of Vzz holds 1.08 electrons, and the two across it 0.85 each on average; Sn3's valence shell holds 1.39 s and 3.12 p electrons, of which the p orbital along the axis of Vzz holds 1.02 electrons, and the two across it 1.05 each on average. These counts move charge from anions to cations, so they compare only between sites with like neighbours, and to about 0.03 electron. In our tests such counts followed large changes of a gradient, but not always those of about 10%. In a few test crystals an s electron was worth about +3.6 mm/s of shift, and a p electron −0.4.", "The remaining notes are on the crystal's structure and ground state.", "The crystal's relaxation moved far from the starting structure."]}, "run_times": {"this_property": ["r²SCAN single point with electric field gradients, 2 runs (10 atoms): 19 s (968 k-points) and 27 s (1,960 k-points) on 16 vCPUs (AMD EPYC).", "r²SCAN single point (10 atoms, 432 k-points): 65 s on 4 vCPUs (Intel Xeon).", "Together these used 17 vCPU-minutes."]}}